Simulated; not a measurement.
{"title": "Os dissolved in ZrN", "series": ["Guests in ZrN, between the sites", "Guests in ZrN, on the N site", "Guests in ZrN, on the Zr site", "Os in conducting nitrides, between the sites", "Os in conducting nitrides, on a metal's site", "Os in conducting nitrides, on a non-metal's site"], "method": "Plane-wave PAW DFT in our DFT code, in a neutral periodic cell of the ideal crystal, of fixed size, at 0 K, with no zero-point energy or spin–orbit coupling. The learned potential PET-OMat-S 1.0 proposed starting structures, and gives none of the values. r²SCAN relaxed them with quicker settings: a 2×2×2 k-mesh, a smearing of 0.2 eV, coarser grids, larger cores for a host's late metals, and plane waves that fade out around 390 eV. r²SCAN's energies are single points at those structures, on a 6×6×6 mesh (interpolated from a coarser one) with that cutoff at 570 eV and a search for lower electronic and magnetic states, and are extrapolated from a smearing of 0.1 eV to none. PBEsol, RPBE and optB86b-vdW gave single points on the coarse mesh, with spin only where r²SCAN has moments and with those structures stretched to each one's own lattice, and take r²SCAN's correction for the mesh.", "definitions": "A solution energy is that of putting one guest atom in the crystal, and is positive where that costs energy. The guest comes from hexagonal close-packed Os. A removed host atom goes to a reservoir at either of two limits. Each is where the host meets that pure element (hexagonal close-packed Zr; N₂ gas) or, if that comes first, where the other element's vacancies cost nothing. Each method has its own limits, which are named as in r²SCAN. These are outer bounds, which ignore antisites, the host's other compounds and any that the guest would form. A relaxation volume is by how much the defect would swell a free crystal, from the cell's pressure. The strain energy is roughly what that swelling would take off the solution energy, and hasn't been taken off. A route's highest saddle includes the making of any vacancy, and so is its activation energy in equilibrium, along its easiest direction. Routes and sites that aren't listed aren't compared, and may be lower.", "known_errors": "These solution energies haven't been checked against measurements. Interstitials' barriers in compounds haven't been checked against measurements. In compounds, activation energies were on average 51% off the measured ones, and 9 of 10 were too high. That misses our mark for the values. In tests, a final mesh 1.6 times as dense moved 9 solution energies by 0.03 eV on average (0.9% of their size, and 0.06 eV at most). Cells of twice the size moved 15 solution energies by 0.05 eV on average (1.4% of their size, and 0.19 eV at most). VASP in our DFT code's place moved 9 solution energies by 0.01 eV on average (0.3% of their size, and 0.03 eV at most).", "doubts": ["Some of these results are doubtful; see the notes after them."], "host": {"name": "ZrN", "structure": "rock salt", "space_group": "Fm-3m (225)", "r²SCAN lattice constants, Å": [4.586, 4.586, 4.586], "r²SCAN bulk modulus, GPa": 262, "supercell": "128 sites, at least 12.97 Å from their images", "formation energy, eV per atom": {"r²SCAN": -1.94, "PBEsol": -1.94, "RPBE": -1.54, "optB86b-vdW": -1.95}, "r²SCAN mean Bader charges, e": {"Zr": 1.98, "N": -1.98}, "r²SCAN chemical potentials, in eV from the pure elements'": {"Zr-rich (where N vacancies cost nothing)": {"Zr": -0.4, "N": -3.48}, "N-rich (where Zr vacancies cost nothing)": {"Zr": -2.62, "N": -1.26}}}, "sites": {"on the Zr site": {"solution energy, eV": {"against pure Zr": {"r²SCAN": 6.04, "PBEsol": 6.13, "RPBE": 5.85, "optB86b-vdW": 6.03}, "Zr-rich (where N vacancies cost nothing)": {"r²SCAN": 5.64, "PBEsol": 5.66, "RPBE": 5.4, "optB86b-vdW": 5.64}, "N-rich (where Zr vacancies cost nothing)": {"r²SCAN": 3.42, "PBEsol": 2.69, "RPBE": 3.43, "optB86b-vdW": 2.82}}, "agreement": "r²SCAN, PBEsol, RPBE and optB86b-vdW put its value against pure Zr from 5.85 to 6.13 eV, a spread of 5% of r²SCAN's value.", "in r²SCAN": {"guest's nearest atoms' distances, Å": {"N": [2.27, 2.27, 2.27, 2.27, 2.27, 2.27]}, "guest's Bader charge, e": 0.87, "guest's Bader volume, Å³": 14.9, "guest's moment, μB": 0.0, "relaxation volume, Å³": -4.2, "those distances in the perfect crystal, Å": {"N": [2.29, 2.29, 2.29, 2.29, 2.29, 2.29]}, "guest's distance from the site, Å": 0.0, "largest move of a host atom, Å": 0.06, "strain energy of the fixed cell, eV": 0.01, "atoms around the guest (x y z from it, Å)": "N 0.01 0.00 2.27; N 2.27 0.00 0.00; N 0.00 -2.27 0.00; N 0.01 2.27 0.00; N -2.27 0.00 0.00; N 0.00 -0.01 -2.27; Zr -2.27 2.27 0.00; Zr 0.00 2.27 -2.27; Zr -2.27 0.00 2.27; Zr 2.28 0.00 -2.27; Zr 0.00 -2.28 2.28; Zr -2.28 0.00 -2.28; Zr 2.28 -2.28 0.00; Zr -2.28 -2.28 0.00; Zr 0.00 2.28 2.28; Zr 2.28 2.28 0.00; Zr 0.00 -2.28 -2.28; Zr 2.28 0.00 2.28"}}, "on the N site": {"solution energy, eV": {"against pure N": {"r²SCAN": 8.0, "PBEsol": 8.39, "RPBE": 7.23, "optB86b-vdW": 8.14}, "Zr-rich (where N vacancies cost nothing)": {"r²SCAN": 4.52, "PBEsol": 4.99, "RPBE": 4.6, "optB86b-vdW": 4.63}, "N-rich (where Zr vacancies cost nothing)": {"r²SCAN": 6.74, "PBEsol": 7.97, "RPBE": 6.57, "optB86b-vdW": 7.45}}, "agreement": "r²SCAN, PBEsol, RPBE and optB86b-vdW put its value against pure N from 7.23 to 8.39 eV, a spread of 15% of r²SCAN's value.", "in r²SCAN": {"guest's nearest atoms' distances, Å": {"Zr": [2.45, 2.45, 2.45, 2.45, 2.45, 2.45]}, "guest's Bader charge, e": -2.01, "guest's Bader volume, Å³": 21.7, "guest's moment, μB": 0.0, "relaxation volume, Å³": 17.7, "those distances in the perfect crystal, Å": {"Zr": [2.29, 2.29, 2.29, 2.29, 2.29, 2.29]}, "guest's distance from the site, Å": 0.0, "largest move of a host atom, Å": 0.16, "strain energy of the fixed cell, eV": 0.17, "atoms around the guest (x y z from it, Å)": "Zr 0.00 2.45 0.00; Zr 0.00 0.00 2.45; Zr 0.00 -2.45 0.00; Zr 2.45 0.00 0.00; Zr 0.00 0.00 -2.45; Zr -2.45 0.00 0.00; N -2.34 0.00 -2.34; N 2.34 2.34 0.00; N -2.34 -2.34 0.00; N 0.00 -2.34 -2.34; N 2.34 0.00 2.34; N 0.00 2.34 2.34; N 0.00 2.34 -2.34; N 2.34 0.00 -2.34; N 2.34 -2.34 0.00; N -2.34 2.34 0.00; N -2.34 0.00 2.34; N 0.00 -2.34 2.34"}}, "added, as an interstitial": {"solution energy, eV": {"r²SCAN": 9.84, "PBEsol": 10.12, "RPBE": 9.54, "optB86b-vdW": 9.96}, "agreement": "r²SCAN, PBEsol, RPBE and optB86b-vdW put it from 9.54 to 10.12 eV, a spread of 6% of r²SCAN's value.", "in r²SCAN": {"form": "The guest is on a site of N, 0.15 Å from its centre. An atom of N lies off the sites, 1.96 Å from the guest.", "guest's nearest atoms' distances, Å": {"N": [1.96], "Zr": [2.4, 2.4, 2.4]}, "guest's Bader charge, e": -1.45, "guest's Bader volume, Å³": 20.0, "guest's moment, μB": 0.0, "relaxation volume, Å³": 27.4, "atoms around the guest (x y z from it, Å)": "N 1.13 1.13 1.13; Zr 0.10 -2.40 0.10; Zr 0.10 0.10 -2.40; Zr -2.40 0.09 0.10; Zr 0.07 2.57 0.07; Zr 0.07 0.07 2.57; Zr 2.57 0.07 0.07; N -2.29 -2.29 0.10; N -2.29 0.10 -2.29; N 0.10 -2.29 -2.29; N -2.25 0.09 2.44; N -2.25 2.44 0.09; N 0.09 2.43 -2.25; N 0.09 -2.25 2.43; N 2.44 0.09 -2.25; N 2.44 -2.25 0.09", "strain energy of the fixed cell, eV": 0.4}}}, "compared": {"Zr-rich (where N vacancies cost nothing)": {"lowest of these sites": {"r²SCAN": "N site", "PBEsol": "N site", "RPBE": "N site", "optB86b-vdW": "N site"}, "each route's highest saddle over the guest on its lowest site, or in a pair with a vacancy where that lies lower, eV": {"as an interstitial": {"r²SCAN": 5.77, "PBEsol": 5.71, "RPBE": 5.35, "optB86b-vdW": 5.79}, "by Zr vacancies": {"r²SCAN": 5.84, "PBEsol": 6.53, "RPBE": 5.0, "optB86b-vdW": 6.56}, "by N vacancies": {"r²SCAN": 3.25, "PBEsol": 3.16, "RPBE": 2.92, "optB86b-vdW": 3.21}}, "such a pair's depth under the lowest site, with its vacancy paid for and with no clusters, eV": {"on N sites": {"r²SCAN": 0.06, "PBEsol": 0.03, "RPBE": 0.04, "optB86b-vdW": 0.03}}, "lowest of these routes": {"r²SCAN": "by N vacancies", "PBEsol": "by N vacancies", "RPBE": "by N vacancies", "optB86b-vdW": "by N vacancies"}}, "N-rich (where Zr vacancies cost nothing)": {"lowest of these sites": {"r²SCAN": "Zr site", "PBEsol": "Zr site", "RPBE": "Zr site", "optB86b-vdW": "Zr site"}, "each route's highest saddle over the guest on its lowest site, or in a pair with a vacancy where that lies lower, eV": {"as an interstitial": {"r²SCAN": 7.17, "PBEsol": 8.39, "RPBE": 6.85, "optB86b-vdW": 7.95}, "by Zr vacancies": {"r²SCAN": 2.81, "PBEsol": 3.26, "RPBE": 2.56, "optB86b-vdW": 3.09}, "by N vacancies": {"r²SCAN": 9.08, "PBEsol": 11.78, "RPBE": 8.37, "optB86b-vdW": 11.01}}, "such a pair's depth under the lowest site, with its vacancy paid for and with no clusters, eV": {"on Zr sites": {"r²SCAN": 0.36, "PBEsol": 0.4, "RPBE": 0.37, "optB86b-vdW": 0.38}}, "lowest of these routes": {"r²SCAN": "by Zr vacancies", "PBEsol": "by Zr vacancies", "RPBE": "by Zr vacancies", "optB86b-vdW": "by Zr vacancies"}}}, "notes_on_the_results": {"doubts": ["The route by Zr vacancies has doubts, which its own record lists."]}, "run_times": ["r²SCAN relaxation of the perfect supercell, in our DFT code (128 atoms): 57 s on 16 vCPUs (AMD EPYC).", "r²SCAN single points at the full cutoff, on the fine mesh with a search for lower electronic states, and on the coarse mesh, in our DFT code (128 atoms): 404 s on 32 vCPUs (AMD EPYC).", "single points in PBEsol, RPBE, optB86b-vdW, in our DFT code (128 atoms): 198 s on 8 vCPUs (AMD EPYC).", "relaxations of a reference crystal or molecule in each functional, in our DFT code, 8 runs (2 atoms): 7 to 32 s each on 8 vCPUs (AMD EPYC, Intel Xeon).", "a search for single sites' forms with the learned potential PET-OMat-S 1.0, which only proposes structures, 2 runs (128 atoms): 61 to 88 s each on 4 vCPUs (AMD EPYC).", "r²SCAN relaxations of one site, in our DFT code, 2 runs (128 atoms): 269 to 387 s each on 8 vCPUs (AMD EPYC 9755).", "r²SCAN single points at the full cutoff, on the fine mesh with a search for lower electronic states, and on the coarse mesh, in our DFT code, 6 runs (128 to 129 atoms): 37 to 48 s each on one H100.", "single points in PBEsol, RPBE, optB86b-vdW, in our DFT code, 3 runs (128 to 129 atoms): 11 to 31 s each on one H100.", "a search for forms and paths with the learned potential PET-OMat-S 1.0, which only proposes structures (129 atoms): 656 s on 8 vCPUs (AMD EPYC).", "a stretch of the search for the lowest path, which is many r²SCAN relaxations and elastic bands, in our DFT code (129 atoms): 143 s on one H100."]}